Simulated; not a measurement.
{"formula": "BaGe2As2", "space_group": "P4_2mc", "property": "point defect", "of": {"defect": "C on As's site"}, "method": {"name": "r²SCAN+rVV10 supercell at one k-point, searched from several starting structures in PBEsol, corrected for its size, and set against HSE06's band edges", "program": "VASP 6.6.1, with our DFT code for the band edges and the permittivity, and pydefect 0.10.1 for the correction", "known_error": "Twenty-four acceptors' levels were 0.26 eV from measured ones on average, and mostly too deep; formation energies were 0.5 eV off for Schottky and Frenkel pairs, nearly all in halides, and a like calculation of neutral oxygen vacancies was 0.8 eV off."}, "notes": ["Charges from +1 to −3 were calculated, in a supercell of 60 atoms whose images lie 11.1 Å apart. There, at one mean-value k-point, away from Γ, VASP relaxed twelve defect structures with PBEsol, and then, with r²SCAN+rVV10, the best at each charge that the defect held. A relaxation stops, often at its first step in the second functional, once it is predicted to gain under 4 meV more in the first or 8 meV in the second, and that gain is counted. One that runs out of steps may have up to 50 meV left. The size correction (after Kumagai and Oba) uses a static permittivity of 17 to 21 by axis.", "Only the nearest neighbours are listed, so longer bonds may be left out."], "caution": "The crystal's structure or ground state is in some doubt; see the notes after the results.", "values": {"host_band_gap_eV": 0.7, "stable_charges": [0, -1], "transition_levels": [{"charges": "0/-1", "above_valence_band_eV": 0.01, "below_conduction_band_eV": 0.69, "kind": "shallow acceptor"}], "formation_energy_with_fermi_level_at_valence_band_top_eV": {"0": 3.02, "-1": 3.03}, "formation_energy_with_fermi_level_in_mid_gap_eV": 2.68, "growth_for_these_energies": {"favours_the_defect": "most", "chemical_potentials_from_elements_at_0_K_eV": {"C": 0.0, "As": -0.39}, "in_equilibrium_with": ["elemental C", "elemental Ge", "solid Ba₂GeAs₂ from the Materials Project"]}}, "structure": {"cell": {"a": 7.815, "c": 8.663}, "sites": [["Ba", "2a", 0, 0, 0], ["Ba", "2c", 0, 0.5, 0.023], ["Ge", "4e", 0.1633, 0.5, 0.6076], ["Ge", "4e", 0.3346, 0.5, 0.3673], ["As", "8f", 0.2307, 0.2457, 0.7555]], "relaxed_in": "r²SCAN+rVV10", "starting_structure": "a measured one from the Crystallography Open Database"}, "ground_state": {"method": "r²SCAN+rVV10", "program": "our DFT code", "energy_above_hull_meV_per_atom": 0, "magnetic_order": "none"}, "notes_on_the_results": {"notes": ["Aligned by the mean electrostatic potential, HSE06's valence-band top lies 0.15 eV below r²SCAN+rVV10's, and its conduction-band bottom 0.23 eV above r²SCAN+rVV10's, whose gap is 0.32 eV with the supercell's settings. Unless it is said below, a deep level stays put while those edges move, so its depth changes by that edge's shift.", "The level (0/−1) is shallow: no deeper state of its hole was found by a search that began in PBEsol, and a hydrogen-like model with a calculated band mass of 0.27 free-electron masses binds it by under 0.01 eV.", "At a charge of −1, it has 2 Ge at 1.95 Å, where As had 2 Ge at 2.42 Å.", "The remaining notes are on the crystal's structure and ground state.", "In r²SCAN+rVV10, a gap as narrow as this crystal's is often half the real one, or less."]}, "run_times": {"this_property": ["Our DFT code, r²SCAN single point, 2 runs (20 atoms): 18 s (3×3×3 k-mesh) and 43 s (5×5×5 k-mesh) on 4 vCPUs (AMD EPYC).", "Our DFT code, r²SCAN single point with band energies, 2 runs (20 atoms, 48 k-points): 18 s (bands at 16 k-points) and 30 s (bands at 46 k-points) on 16 vCPUs (AMD EPYC).", "Our DFT code, r²SCAN single point with band energies (20 atoms, 32 k-points, bands at 4 k-points): 26 s on 4 vCPUs (AMD EPYC).", "Our DFT code, HSE06 single point with band energies (20 atoms, 32 k-points, bands at 1 k-point): 2.2 min on 32 vCPUs (AMD EPYC).", "Our DFT code, r²SCAN DFPT Γ-point phonons, permittivity and Born charges with their ground state (20 atoms, 5×5×5 k-mesh, further k-points of its own for the field's response): 7.5 min on 16 vCPUs (AMD EPYC).", "pydefect, finite-size charge corrections, 11 runs: 2 s each on 4 vCPUs, summing to 22 s.", "Its runs, timed or not, include those on the perfect crystal, and any on an element, but not those behind its hull of competing phases."]}}